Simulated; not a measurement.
{"formula": "Mg11Ni4Sn9", "space_group": "Cmmm", "property": "plasma frequency and Fermi velocity", "method": {"name": "r²SCAN", "program": "The DFT code and BoltzTraP2 26.3.1", "known_error": "In our tests on 28 metals, its plasma frequencies missed the measured ones by 13% in the median and were mostly too high, most of all in the magnets Fe and FeSn, at 1.7 and 2.6 times the measured."}, "notes": ["BoltzTraP2 interpolated the bands from 3536 irreducible k-points. The sums over the Fermi surface are at 300 K, without spin–orbit coupling. The plasma frequency is Drude's, unscreened. All electrons are taken to have one mean free path λ, which isn't calculated. Correlations that make electrons heavier are left out.", "The remaining notes are on the crystal's structure and ground state.", "r²SCAN puts grey tin, the reference for Sn, about 0.1 eV per atom too far below white tin, the metal (against the real difference in Mehl et al., arXiv:2010.07168). So a metal's formation energy can be about 0.1 eV too high for each Sn atom, as our fit to measured intermetallics also finds, with a wide scatter. That changes its energy above the hull only where elemental Sn is a competing phase."], "structure": {"cell": {"a": 12.817, "b": 17.951, "c": 4.235}, "sites": [["Mg", "2a", 0, 0, 0], ["Mg", "4g", 0.3106, 0, 0], ["Mg", "4i", 0, 0.1749, 0], ["Mg", "4i", 0, 0.3769, 0], ["Mg", "8p", 0.2456, 0.3375, 0], ["Ni", "8q", 0.1571, 0.4137, 0.5], ["Sn", "2c", 0.5, 0, 0.5], ["Sn", "8q", 0.1181, 0.27, 0.5], ["Sn", "8q", 0.139, 0.0829, 0.5]], "relaxed_in": "r²SCAN", "starting_structure": "a calculated one from the Alexandria database"}, "values": {"plasma_frequency_eV": 5.18, "rms_fermi_velocity_1e5_m_per_s": 7.45, "resistivity_times_mean_free_path_1e-16_ohm_m2": 14.8, "lowest_plasma_frequency_eV": 4.26, "highest_plasma_frequency_eV": 6.56, "resistivity_times_mean_free_path_along_best_axis_1e-16_ohm_m2": 10.0, "resistivity_times_mean_free_path_along_worst_axis_1e-16_ohm_m2": 19.8}, "ground_state": {"method": "r²SCAN", "program": "dft", "energy_above_hull_meV_per_atom": 103, "magnetic_order": "none"}, "notes_on_the_results": {"notes": ["The plasma frequency is 6.56 eV along c, 4.40 along b and 4.26 along a, with a root mean square of 5.18. On their own k-mesh, these sums have 0.38 states per eV and atom at the Fermi level.", "The resistivity times λ is 10.0 × 10⁻¹⁶ Ω m² along c, 19.0 along b and 19.8 along a, with a harmonic mean of 14.8."]}, "run_times": {"this_property": ["r²SCAN single point with band energies, 15 runs (24 atoms, 90 k-points): from 28 s (bands at 36 k-points) to 4.4 min (bands at 884 k-points) on 16 vCPUs, summing to 28 min.", "BoltzTraP2, band interpolation and Boltzmann transport, 5 runs (24 atoms, 14 bands): from 3 s (36 irreducible k-points) to 17 s (1,388 irreducible k-points) on 4 vCPUs (AMD EPYC), summing to 37 s.", "BoltzTraP2, band interpolation and Boltzmann transport (24 atoms, 14 bands, 3,536 irreducible k-points): 44 s on 32 vCPUs (AMD EPYC).", "Together these used 7.9 vCPU-hours."]}}